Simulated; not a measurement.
{"step": "CCHCHCC* → CHCHCC* + C*", "face": "RhAl(110)", "about": "Part of a network of reactions for the thermal atomic layer deposition of RhAl on itself. The slab was cut from the crystal at rev-vdW-DF2's lattice (a = 2.990 Å), and is 6.4 Å thick, with its lowest 50% of atoms held and Al and Rh outermost. In rev-vdW-DF2 it had the lowest surface energy of 8 endings of 5 low-index faces that aren't polar, each in its smallest cell, at chemical potentials midway between those of the film's equilibria with its two neighbouring solids. In rev-vdW-DF2's tests of this slab with Cl, CO and an adatom, a finer k-mesh than the energies' moved an energy of adsorption by up to 0.04 eV (2.3%), a wider cell (where the site was the same) by 0.009 eV (0.5%), and more held layers by 0.06 eV (3.7%), where the percentages are of those energies' mean size.", "method": "Plane-wave PAW DFT in our DFT code. rev-vdW-DF2 made the structures and vibrations, from starts that learned potentials proposed, and r²SCAN+rVV10, optB88-vdW and RPBE are single points on those structures. optB88-vdW is close kin to rev-vdW-DF2, so their agreement shows little, and RPBE has no dispersion, so it binds large fragments too weakly. A star marks what is adsorbed. Each fragment is alone in its cell on a clean face, where a film that grows is crowded and rough. Energies are electronic, with no zero-point energy unless they say so. The slab is Al32Rh32, with its lowest 32 atoms held, in a cell of 1.01 nm² by 25 Å, with a dipole correction. Its k-mesh is 2×2 shifted for structures and 3×3 for energies, which are extrapolated from a Gaussian smearing of 0.2 eV. Each energy had a search for lower electronic states. rev-vdW-DF2's also tested for a magnet, and the other methods have spin only where it found one. Wavenumbers are with the slab held still, so by the reduced mass the stretch of a bond to one of its atoms is too low, by up to about half where that atom is much the lighter. Reactants and products are each at their lowest found, and apart, from runs that aren't among those timed here. Atoms count as bonded within 1.22 times the sum of their covalent radii plus 0.1 Å, and hollows of different stacking aren't told apart.", "search": "The learned potential PET-MAD began 18 scans and 40 guesses with the bonds half made, and refined the lowest, which it also tried at 24 other places. Another learned potential climbed from 32 copies of the lowest tops. DFT tried 2 of the lowest paths, and a lower one may exist. Moves between sites and conformers are taken to be faster than the step. One calculator jumped between all these structures, which is the likely cause of any warning on its trajectory's energy.", "known_errors": ["Against 15 barriers of small molecules on Ru, Rh, Ir and NiAl, derived from measurements (three are those of functionals that match molecular beams, one of them RPBE), the mean absolute error was 0.41 eV (46% of the mean size) in rev-vdW-DF2, 0.50 (55%) in r²SCAN+rVV10, 0.35 (39%) in optB88-vdW and 0.16 (18%) in RPBE. On average rev-vdW-DF2 put the 7 from the gas 0.56 eV (77%) too low, the 5 splittings on the surface 0.29 eV (31%) too low and the 3 recombinations 0.28 eV (22%) too high. In rev-vdW-DF2, 29 differences between them of over 0.2 eV (0.87 on average) were 58% off, and 86% had the right sign. So rev-vdW-DF2 missed our pass mark (0.2 eV and 25%, with differences under 50% off and 85% right in sign). RPBE met it. Trends between faces are barely tested. No measured case had a halogen, a precursor or a large ligand, or was on Mo or a silicide.", "A random 162 steps were searched again on PET-MAD alone, about three times as hard and from another seed. In rev-vdW-DF2 its top was over 0.1 eV lower (about 14% of a typical barrier) in 24, and that much higher in 11. Only 10 of the lower ones were converged saddles that lead to the products, and those were at most 0.5 eV lower.", "As a test of the program alone, VASP made r²SCAN+rVV10 single points on the same structures for 1099 steps of smaller fragments without spin. Its barriers differed from our DFT code's by a mean 0.004 eV (0.6% of their mean size), and by at most 0.03."], "outcome": "The top is a saddle that was converged on DFT's forces, with a negative curvature along its mode. DFT relaxations from its two sides gave the structures before and after it. Those could stop at 0.05 eV/Å, so either may be a shelf and no true minimum.", "top_above_the_reactants_eV": {"rev-vdW-DF2": 2.02, "r²SCAN+rVV10": 1.99, "optB88-vdW": 2.05, "RPBE": 2.01, "range": "0.06 eV, 3% of their mean size (0.06 eV without RPBE)"}, "reaction_energy_eV": {"rev-vdW-DF2": 1.3, "r²SCAN+rVV10": 1.15, "optB88-vdW": 1.32, "RPBE": 1.51, "range": "0.36 eV, 27% of their mean size (0.17 eV without RPBE)", "signs": "agree"}, "rates": {"about": "By transition-state theory, at kT/h over the highest in free energy of the top and the two sides, with no tunnelling, diffusion or count of equivalent paths. Where two fragments meet, a constant is per site, and is to be multiplied by both coverages. The adsorbate's atoms vibrate harmonically on a rigid slab, with imaginary modes and those under 50 cm⁻¹ raised to that, which understates the entropy of what is loosely bound.", "°C": [200, 300, 400], "forward": {"rev-vdW-DF2_zero_point_change_to_the_top_eV": -0.08, "rev-vdW-DF2_prefactor_over_the_top_at_300_°C_per_s": "1.0e+13", "log10_rate_constant_per_s": {"rev-vdW-DF2": [-7.7, -4.1, -1.5], "r²SCAN+rVV10": [-7.3, -3.7, -1.2], "optB88-vdW": [-8.1, -4.3, -1.7], "RPBE": [-7.5, -3.9, -1.3], "range": [0.8, 0.6, 0.5], "range_without_RPBE": [0.8, 0.6, 0.5]}}, "backward": {"rev-vdW-DF2_zero_point_change_to_the_top_eV": -0.02, "rev-vdW-DF2_prefactor_over_the_top_at_300_°C_per_s": "5.8e+12", "log10_rate_constant_per_s": {"rev-vdW-DF2": [5.3, 6.6, 7.5], "r²SCAN+rVV10": [4.0, 5.6, 6.7], "optB88-vdW": [5.2, 6.6, 7.5], "RPBE": [7.7, 8.6, 9.2], "range": [3.7, 3.0, 2.5], "range_without_RPBE": [1.3, 1.0, 0.8]}}}, "in_rev-vdW-DF2": {"apart": {"CCHCHCC*": "C to 1 Al and 2 Rh (×2); C to 1 Rh", "C*": "C to 2 Al and 2 Rh", "CHCHCC*": "C to 1 Al and 2 Rh; C to 1 Al and 1 Rh (×2)"}, "along_the_path": {"before": {"eV_against_the_top_on_the_structures_mesh": -1.8, "parting_C5–C7_Å": 1.4, "bonded": "C to 1 Al and 2 Rh (×2); C to 1 Al"}, "top": {"eV_against_the_top_on_the_structures_mesh": 0.0, "parting_C5–C7_Å": 2.23, "bonded": "C to 1 Al and 2 Rh (×2); C to 1 Al and 1 Rh; C to 1 Al"}, "after": {"eV_against_the_top_on_the_structures_mesh": -0.11, "parting_C5–C7_Å": 2.9, "bonded": "C to 1 Al and 2 Rh; C to 1 Rh; C to 1 Al; C to 2 Al and 2 Rh"}}, "at_the_top": {"bonds_to_the_slab_Å": {"C1–Rh(s)": [1.99, 2.36], "C1–Al(s)": [2.17], "C2–Rh(s)": [2.35], "C2–Al(s)": [2.44], "C5–Al(s)": [2.03], "C7–Rh(s)": [1.88, 1.91], "C7–Al(s)": [2.21]}, "own_bonds_Å": {"C1–C2": 1.29, "C2–C3": 1.42, "C3–H4": 1.1, "C3–C5": 1.37, "C5–H6": 1.09}, "bader_charge_e": -1.92, "bader_charges_e": {"C1": -0.53, "C2": -0.41, "C3": 0.04, "H4": 0.06, "C5": -0.51, "H6": 0.04, "C7": -0.61}, "work_function_eV": {"clean": 5.05, "with_it": 4.79}, "d_band_centre_of_the_bonded_atoms_when_clean_eV": -1.61, "largest_move_of_a_slab_atom_Å": 0.39, "wavenumbers_cm-1": "211i 154 212 218 245 299 349 389 439 521 555 649 716 891 932 1085 1238 1414 1762 3016 3071", "structure_Å": "C1 0.00 0.00 1.36; C2 -0.31 -1.15 1.87; C3 -0.40 -2.23 2.78; H4 -0.23 -2.02 3.84; C5 -0.66 -3.48 2.29; H6 -0.77 -4.32 2.98; C7 0.90 -4.54 1.09; Al(s) 1.25 -1.13 -0.01; Rh(s) 0.19 1.33 -0.11; Rh(s) -1.52 -1.00 -0.14; Al(s) -0.86 -3.49 0.26; Rh(s) 0.34 -5.91 -0.11; Rh(s) 1.99 -3.59 -0.11"}}, "run_times": ["a search for a fragment's poses with the learned potential PET-MAD (71 atoms): 431 s on 16 vCPUs (AMD EPYC).", "a search for a step's saddles with the learned potential PET-MAD (71 atoms): 403 s on 16 vCPUs (AMD EPYC).", "rev-vdW-DF2 search for a saddle and its ends in our DFT code, with the learned potential PET-MAD choosing the steps (71 atoms): 325 s on 16 vCPUs (AMD EPYC).", "rev-vdW-DF2 relaxation of a slab in our DFT code (64 atoms): 21 s on 16 vCPUs (AMD EPYC).", "rev-vdW-DF2 single point on a slab in our DFT code, with a search for lower electronic states, 3 runs (64 to 71 atoms): 12 to 609 s each on 16 vCPUs (AMD EPYC, Intel Xeon).", "r²SCAN+rVV10 single point on a slab in our DFT code, with a search for lower electronic states, 2 runs (64 to 71 atoms): 72 to 325 s each on 16 vCPUs (AMD EPYC, Intel Xeon).", "optB88-vdW single point on a slab in our DFT code, with a search for lower electronic states, 2 runs (64 to 71 atoms): 21 to 80 s each on 16 vCPUs (AMD EPYC, Intel Xeon).", "RPBE single point on a slab in our DFT code, with a search for lower electronic states, 2 runs (64 to 71 atoms): 18 to 24 s each on 16 vCPUs (AMD EPYC).", "searches for saddles and their ends with a learned potential, and not DFT (71 atoms): 26 s on one shared H100.", "rev-vdW-DF2 force constants of an adsorbate by finite differences in our DFT code, 2 runs (71 atoms): 602 to 1,001 s each on 16 vCPUs (Intel Xeon)."]}